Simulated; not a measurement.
{"formula": "Mo2Pt", "space_group": "C2/m", "property": "orbital make-up of the electronic states", "method": {"name": "r²SCAN, with Löwdin's projections of the states", "program": "our DFT code", "known_error": "In our tests on 61 crystals, our DFT code and VASP agreed within 0.05 eV on a centre and 1 point on a share nine times in ten, but another choice of orbitals often changes a share by 10 to 60% of itself, and typically moves a centre by 0.1 eV, or by 0.3 for an early metal's d and 0.7 for a metal's p."}, "notes": ["Our DFT code projects the states on free atoms' orbitals, made orthogonal by Löwdin's method, and our own script averages over energy, so counts and shares are approximate.", "A shell's centre is the mean energy of the middle 80% of its filled states, over all its element's atoms, and its marks are the means around their 10% and 90% points. Its count includes its share of the bonds, so a formally empty shell has one too.", "Energies are from the Fermi level, and states are counted down to −12 eV, or −17 for Mo 4d. A shell may have gaps between its marks, so its centre is a mean and needn't be a level. Weight in a distant band can pull a mark far out, and the centre too.", "Densities of states are of both spins, and are converged to about 5%, except beside narrow peaks and in dips. Those at the Fermi level are averaged over about 0.1 eV, so beside a steep edge they take in its tail.", "The rest of the states lies in shells that aren't named, such as most elements' outer s, or in no orbital, as between the atoms. Most metals' empty p shells aren't projected on, so their neighbours' counts and shares take in part of that weight.", "These states are calculated without spin–orbit coupling, which would split Pt 5d."], "values": {"filled_shells": {"Mo 4d": {"electrons_per_atom": 5.2, "centre_eV": -2.69, "lower_mark_eV": -5.6, "upper_mark_eV": -0.7}, "Pt 5d": {"electrons_per_atom": 8.8, "centre_eV": -4.39, "lower_mark_eV": -6.2, "upper_mark_eV": -1.9}}, "states_at_the_fermi_level_per_eV_per_atom": 0.61, "mean_states_per_eV_per_atom_in_ranges_from_the_fermi_level": {"−1.5 to 0 eV": 0.86, "−0.3 to 0 eV": 0.58, "0 to 0.3 eV": 0.67, "0 to 1.5 eV": 0.84}, "shares_at_the_fermi_level_percent": {"Mo 4d": 76, "Pt 5d": 13, "the rest": 11}, "states_at_the_fermi_level_per_eV_per_atom_of_its_element": {"Mo 4d": 0.7, "Pt 5d": 0.24}}, "structure": {"cell": {"a": 10.479, "b": 2.672, "c": 6.761, "beta": 103.3}, "sites": [["Mo", "4i", 0.1355, 0, 0.0205], ["Mo", "4i", 0.1913, 0, 0.6409], ["Pt", "4i", 0.4691, 0, 0.6923]], "relaxed_in": "r²SCAN", "starting_structure": "a calculated one from the Alexandria database"}, "ground_state": {"method": "r²SCAN", "program": "our DFT code", "energy_above_hull_meV_per_atom": 94, "magnetic_order": "none"}, "notes_on_the_results": {"notes": ["Within 1.5 eV of the Fermi level the density of states, per eV and atom and averaged over about 0.1 eV, is highest (1.20) at −1.45 eV. Within 1.5 eV of the Fermi level it is lowest (0.57) at −0.15 eV."]}, "run_times": {"this_property": ["Our DFT code, r²SCAN single point with density of states (6 atoms, 1,176 k-points, 6,250-point k-mesh for the density of states): 27 s on 16 vCPUs (AMD EPYC)."]}}